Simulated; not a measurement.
{"material": "monolayer BiOBr on Tl(0001)", "family": "contacts to monolayer semiconductors", "design": {"channel": "BiOBr", "contact": "Tl", "face": null}, "system": "monolayer BiOBr on Tl(0001)", "channel": "BiOBr", "contact": "Tl", "contact_structure": "hcp", "contact_face": "(0001)", "method": "One unstrained sheet on a slab of the contact, relaxed in r²SCAN+rVV10 by our DFT code, with 0.1 eV of Gaussian smearing, from a structure that the learned potential PET-MAD had chosen and relaxed. The Fermi level and the electrostatic potential are from r²SCAN+rVV10 single points in our DFT code. The work of separation is from r²SCAN+rVV10 single points on the whole and its two parts, in our DFT code. The free sheet's HSE06 band edges, from our DFT code, with spin–orbit shifts from HSE06 runs with and without the coupling in our DFT code, are placed by the electrostatic potential at the sheet's innermost atoms. The values are the cells' weighted mean. The sheet can shift the work function even of this contact's underside, so that is taken from a single point on each bare slab, with the contact's atoms left in place, in r²SCAN+rVV10 in our DFT code. The change in the vacuum level is counted from that bare underside too, so it includes any change that the sheet makes by moving the contact's top atoms. The check against measurements used spin–orbit shifts from r²SCAN+rVV10 in VASP, and wasn't repeated with the shifts that are used here.", "check_against_measurements": {"summary": "Against published spectra of 18 monolayers on clean conductors (such as those of Bruix et al.), hole barriers were 0.20 eV off (root mean square, and 0.64 at worst), and the change from one channel to another 0.13 eV off, while three monolayer transistors' electron barriers (Xing et al. and Liu et al.) were 0.16 to 0.63 eV under the calculated ones. The change from one contact to another is much less sure: in those spectra it was 0.23 eV off, no better than predicting no change (0.20), and in devices, mostly of thicker flakes that were calculated as one sheet, it was 0.34 eV off against 0.42, a gain that rests on one laboratory's series, with only 5 of 14 large calculated changes measured at half their size or more. One more measured contact gave no result, as its relaxation didn't settle. A later comparison, with one spectrum each of MoSSe, WSSe, PtTe₂, phosphorene, arsenene and PbI₂ (such as that of Sakano et al.), was worse: their hole barriers were 0.38 eV off (0.73 for phosphorene), and a change of channel 0.41 eV, against 0.73 for predicting none. Beyond those, only the dichalcogenides of Mo and W, PtSe₂, InSe and GaSe were compared. The other properties, the metallic compounds and most of the other contacts weren't.", "properties": {"electron barrier": {"bar": "missed, with an error of 0.23 eV in a change of contact in spectra, against 0.20 for predicting no change, though it met the bar in devices and, over all the spectra, for a change of channel", "least_change_taken_as_resolved": "0.45 eV"}, "hole barrier": {"bar": "missed, with an error of 0.23 eV in a change of contact in spectra, against 0.20 for predicting no change, though it met the bar in devices and, over all the spectra, for a change of channel", "least_change_taken_as_resolved": "0.45 eV"}}, "failed": {"a barrier's change between two contacts, against spectra": "an error in a change of 0.23 eV, against a bar of 0.40 and 0.20 for predicting no change, though it beat that against devices"}}, "limits": "This is an ideal, clean and static contact to an undoped sheet, unlike a metal that is evaporated straight onto one. The free sheet's edges are moved rigidly, which leaves out the contact's screening of the gap and the mixing of their states. Barriers read from transistors can be far lower. Only pure Fe, Co and Ni have spin, and no charge density wave is looked for, though a contact's free top layer can relax into one. A thin slab's work function and the change in its vacuum level swing with its thickness, and the sheet can settle differently on each slab. Here the two slabs' changes are 0.13 eV apart (3.7% of the work function).", "caution": "Some of these results are doubtful; see the notes after them.", "definitions": "The electron barrier is the sheet's conduction edge less the Fermi level, and the hole barrier the Fermi level less its valence edge. The spacing is between the two facing planes of atoms. The work of separation parts the two without letting either relax.", "free_sheet": {"structure": "matlockite type", "lattice_A": [3.898, 3.898], "ionisation_energy_eV": 7.879, "electron_affinity_eV": 4.886}, "values": {"electron_barrier_eV": -0.628, "hole_barrier_eV": 3.622, "work_function_of_slab_underside_eV": 3.576, "vacuum_level_change_on_adding_sheet_eV": 0.719, "rigid_work_of_separation_J_per_m2": 0.347, "spacing_between_outer_planes_A": 3.231}, "cells": [{"contact_thickness": "4 planes", "contact_strains": [0.0063, -0.0257], "area_A2": 167.18, "weight": 0.5, "values": {"electron_barrier_eV": -0.639, "hole_barrier_eV": 3.633, "work_function_of_slab_underside_eV": 3.492, "vacuum_level_change_on_adding_sheet_eV": 0.785, "rigid_work_of_separation_J_per_m2": 0.345, "spacing_between_outer_planes_A": 3.257}, "largest_force_eV_per_A": 0.028, "structure_from_learned_potential": {"cell_A": [[3.898, 11.695, 0.0], [-11.695, 7.797, 0.0], [0.0, 0.0, 31.364]], "symbols": ["Bi", "Br", "Bi", "O", "O", "Br", "Bi", "Br", "Bi", "O", "O", "Br", "Bi", "Br", "Bi", "O", "O", "Br", "Bi", "Br", "Bi", "O", "O", "Br", "Bi", "Br", "Bi", "O", "O", "Br", "Bi", "Br", "Bi", "O", "O", "Br", "Bi", "Br", "Bi", "O", "O", "Br", "Bi", "Br", "Bi", "O", "O", "Br", "Bi", "Br", "Bi", "O", "O", "Br", "Bi", "Br", "Bi", "O", "O", "Br", "Bi", "Br", "Bi", "O", "O", "Br", "Tl", "Tl", "Tl", "Tl", "Tl", "Tl", "Tl", "Tl", "Tl", "Tl", "Tl", "Tl", "Tl", "Tl", "Tl", "Tl", "Tl", "Tl", "Tl", "Tl", "Tl", "Tl", "Tl", "Tl", "Tl", "Tl", "Tl", "Tl", "Tl", "Tl", "Tl", "Tl", "Tl", "Tl", "Tl", "Tl", "Tl", "Tl", "Tl", "Tl", "Tl", "Tl", "Tl", "Tl", "Tl", "Tl", "Tl", "Tl", "Tl", "Tl", "Tl", "Tl", "Tl", "Tl", "Tl", "Tl", "Tl", "Tl", "Tl", "Tl", "Tl", "Tl", "Tl", "Tl"], "positions_A": [[-15.308, 24.419, 22.774], [-13.357, 26.366, 24.364], [-13.361, 26.366, 20.279], [-15.306, 26.368, 21.501], [-13.36, 24.416, 21.498], [-15.302, 24.411, 18.583], [-15.307, 28.319, 22.775], [-13.358, 30.265, 24.364], [-13.36, 30.265, 20.281], [-15.306, 30.267, 21.502], [-13.358, 28.316, 21.5], [-15.297, 28.309, 18.6], [-15.308, 32.219, 22.774], [-13.359, 34.164, 24.364], [-13.359, 34.165, 20.281], [-15.307, 34.167, 21.5], [-13.357, 32.216, 21.501], [-15.297, 32.217, 18.612], [-11.413, 20.519, 22.77], [-9.462, 22.468, 24.361], [-9.465, 22.468, 20.276], [-11.412, 22.467, 21.496], [-9.463, 20.52, 21.495], [-11.422, 20.502, 18.574], [-11.412, 24.417, 22.772], [-9.461, 26.366, 24.362], [-9.467, 26.366, 20.275], [-11.411, 26.366, 21.498], [-9.464, 24.418, 21.495], [-11.426, 24.404, 18.583], [-11.41, 28.317, 22.772], [-9.46, 30.264, 24.362], [-9.466, 30.266, 20.272], [-11.41, 30.266, 21.498], [-9.463, 28.316, 21.493], [-11.424, 28.309, 18.574], [-11.41, 32.216, 22.773], [-9.459, 34.162, 24.364], [-9.464, 34.163, 20.276], [-11.409, 34.164, 21.5], [-9.463, 32.213, 21.494], [-11.42, 32.214, 18.574], [-7.512, 16.625, 22.772], [-5.563, 18.571, 24.363], [-5.561, 18.572, 20.28], [-7.512, 18.574, 21.497], [-5.56, 16.624, 21.5], [-7.499, 16.638, 18.612], [-7.513, 20.522, 22.771], [-5.563, 22.47, 24.362], [-5.562, 22.47, 20.281], [-7.514, 22.471, 21.497], [-5.561, 20.522, 21.501], [-7.506, 20.547, 18.599], [-7.514, 24.42, 22.771], [-5.563, 26.369, 24.361], [-5.564, 26.369, 20.279], [-7.515, 26.368, 21.495], [-5.563, 24.422, 21.5], [-7.513, 24.434, 18.586], [-7.515, 28.318, 22.768], [-5.564, 30.266, 24.36], [-5.565, 30.267, 20.276], [-7.515, 30.266, 21.493], [-5.564, 28.32, 21.497], [-7.515, 28.311, 18.577], [0.956, 10.427, 15.481], [0.698, 6.967, 15.504], [0.443, 3.505, 15.455], [0.185, 0.071, 15.405], [-1.973, 12.328, 15.482], [-2.203, 8.936, 15.432], [-2.443, 5.554, 15.439], [-2.69, 2.157, 15.446], [-4.934, 14.272, 15.483], [-5.169, 10.856, 15.478], [-5.411, 7.445, 15.482], [-5.644, 4.035, 15.494], [-7.874, 16.16, 15.382], [-8.114, 12.778, 15.383], [-8.353, 9.394, 15.421], [-8.594, 5.991, 15.461], [-0.406, 8.609, 12.569], [-0.65, 5.198, 12.569], [-0.893, 1.787, 12.569], [2.761, 10.071, 12.569], [-3.33, 10.558, 12.569], [-3.574, 7.147, 12.569], [-3.817, 3.736, 12.569], [-0.162, 12.02, 12.569], [-6.254, 12.508, 12.569], [-6.497, 9.096, 12.569], [-6.741, 5.685, 12.569], [-3.086, 13.97, 12.569], [-9.178, 14.457, 12.569], [-9.421, 11.046, 12.569], [-9.665, 7.634, 12.569], [-6.01, 15.919, 12.569], [0.731, 10.234, 9.821], [0.487, 6.822, 9.821], [0.244, 3.411, 9.821], [0.0, 0.0, 9.821], [-2.193, 12.183, 9.821], [-2.436, 8.772, 9.821], [-2.68, 5.36, 9.821], [-2.924, 1.949, 9.821], [-5.117, 14.132, 9.821], [-5.36, 10.721, 9.821], [-5.604, 7.31, 9.821], [-5.848, 3.898, 9.821], [-8.041, 16.081, 9.821], [-8.284, 12.67, 9.821], [-8.528, 9.259, 9.821], [-8.772, 5.848, 9.821], [-0.406, 8.609, 7.0], [-0.65, 5.198, 7.0], [-0.893, 1.787, 7.0], [2.761, 10.071, 7.0], [-3.33, 10.558, 7.0], [-3.574, 7.147, 7.0], [-3.817, 3.736, 7.0], [-0.162, 12.02, 7.0], [-6.254, 12.508, 7.0], [-6.497, 9.096, 7.0], [-6.741, 5.685, 7.0], [-3.086, 13.97, 7.0], [-9.178, 14.457, 7.0], [-9.421, 11.046, 7.0], [-9.665, 7.634, 7.0], [-6.01, 15.919, 7.0]]}, "structure_after_dft": {"cell_A": [[3.898, 11.695, 0.0], [-11.695, 7.797, 0.0], [0.0, 0.0, 31.364]], "symbols": ["Bi", "Br", "Bi", "O", "O", "Br", "Bi", "Br", "Bi", "O", "O", "Br", "Bi", "Br", "Bi", "O", "O", "Br", "Bi", "Br", "Bi", "O", "O", "Br", "Bi", "Br", "Bi", "O", "O", "Br", "Bi", "Br", "Bi", "O", "O", "Br", "Bi", "Br", "Bi", "O", "O", "Br", "Bi", "Br", "Bi", "O", "O", "Br", "Bi", "Br", "Bi", "O", "O", "Br", "Bi", "Br", "Bi", "O", "O", "Br", "Bi", "Br", "Bi", "O", "O", "Br", "Tl", "Tl", "Tl", "Tl", "Tl", "Tl", "Tl", "Tl", "Tl", "Tl", "Tl", "Tl", "Tl", "Tl", "Tl", "Tl", "Tl", "Tl", "Tl", "Tl", "Tl", "Tl", "Tl", "Tl", "Tl", "Tl", "Tl", "Tl", "Tl", "Tl", "Tl", "Tl", "Tl", "Tl", "Tl", "Tl", "Tl", "Tl", "Tl", "Tl", "Tl", "Tl", "Tl", "Tl", "Tl", "Tl", "Tl", "Tl", "Tl", "Tl", "Tl", "Tl", "Tl", "Tl", "Tl", "Tl", "Tl", "Tl", "Tl", "Tl", "Tl", "Tl", "Tl", "Tl"], "positions_A": [[-15.308, 24.419, 22.715], [-13.359, 26.367, 24.292], [-13.361, 26.365, 20.221], [-15.309, 26.368, 21.454], [-13.361, 24.416, 21.452], [-15.305, 24.414, 18.573], [-15.308, 28.32, 22.711], [-13.36, 30.266, 24.291], [-13.358, 30.266, 20.221], [-15.309, 30.267, 21.45], [-13.359, 28.316, 21.452], [-15.297, 28.313, 18.581], [-15.309, 32.216, 22.71], [-13.361, 34.165, 24.292], [-13.356, 34.165, 20.223], [-15.308, 34.166, 21.452], [-13.358, 32.216, 21.452], [-15.296, 32.219, 18.59], [-11.412, 20.519, 22.71], [-9.461, 22.469, 24.288], [-9.464, 22.47, 20.22], [-11.412, 22.468, 21.45], [-9.462, 20.52, 21.448], [-11.42, 20.511, 18.575], [-11.411, 24.418, 22.711], [-9.46, 26.366, 24.289], [-9.464, 26.369, 20.219], [-11.411, 26.367, 21.451], [-9.462, 24.418, 21.448], [-11.424, 24.413, 18.579], [-11.411, 28.316, 22.712], [-9.46, 30.264, 24.291], [-9.464, 30.266, 20.218], [-11.41, 30.266, 21.452], [-9.462, 28.316, 21.448], [-11.422, 28.315, 18.575], [-11.41, 32.214, 22.713], [-9.459, 34.163, 24.292], [-9.464, 34.163, 20.22], [-11.41, 34.164, 21.454], [-9.463, 32.213, 21.449], [-11.416, 32.215, 18.569], [-7.511, 16.623, 22.712], [-5.564, 18.573, 24.29], [-5.559, 18.571, 20.222], [-7.511, 18.573, 21.45], [-5.56, 16.623, 21.452], [-7.502, 16.632, 18.59], [-7.511, 20.521, 22.708], [-5.564, 22.471, 24.289], [-5.563, 22.471, 20.215], [-7.512, 22.471, 21.446], [-5.562, 20.523, 21.448], [-7.508, 20.532, 18.58], [-7.512, 24.418, 22.708], [-5.564, 26.368, 24.288], [-5.562, 26.37, 20.221], [-7.513, 26.368, 21.447], [-5.563, 24.42, 21.447], [-7.513, 24.424, 18.575], [-7.513, 28.317, 22.71], [-5.564, 30.267, 24.288], [-5.564, 30.267, 20.22], [-7.513, 30.265, 21.447], [-5.563, 28.318, 21.449], [-7.517, 28.311, 18.571], [0.806, 10.305, 15.332], [0.556, 6.862, 15.342], [0.327, 3.416, 15.354], [0.059, -0.007, 15.296], [-2.109, 12.216, 15.327], [-2.339, 8.817, 15.32], [-2.578, 5.42, 15.302], [-2.826, 2.027, 15.308], [-5.064, 14.155, 15.342], [-5.294, 10.738, 15.347], [-5.53, 7.324, 15.344], [-5.772, 3.918, 15.344], [-7.995, 16.078, 15.279], [-8.23, 12.676, 15.278], [-8.465, 9.271, 15.297], [-8.716, 5.868, 15.324], [-0.406, 8.609, 12.57], [-0.65, 5.198, 12.57], [-0.893, 1.787, 12.57], [2.761, 10.071, 12.57], [-3.33, 10.558, 12.57], [-3.574, 7.147, 12.57], [-3.817, 3.736, 12.57], [-0.162, 12.02, 12.57], [-6.254, 12.508, 12.57], [-6.497, 9.096, 12.57], [-6.741, 5.685, 12.57], [-3.086, 13.97, 12.57], [-9.178, 14.457, 12.57], [-9.421, 11.046, 12.57], [-9.665, 7.634, 12.57], [-6.01, 15.919, 12.57], [0.731, 10.234, 9.942], [0.487, 6.822, 9.942], [0.244, 3.411, 9.942], [0.0, 0.0, 9.942], [-2.193, 12.183, 9.942], [-2.436, 8.772, 9.942], [-2.68, 5.36, 9.942], [-2.924, 1.949, 9.942], [-5.117, 14.132, 9.942], [-5.36, 10.721, 9.942], [-5.604, 7.31, 9.942], [-5.848, 3.898, 9.942], [-8.041, 16.081, 9.942], [-8.284, 12.67, 9.942], [-8.528, 9.259, 9.942], [-8.772, 5.848, 9.942], [-0.406, 8.609, 7.216], [-0.65, 5.198, 7.216], [-0.893, 1.787, 7.216], [2.761, 10.071, 7.216], [-3.33, 10.558, 7.216], [-3.574, 7.147, 7.216], [-3.817, 3.736, 7.216], [-0.162, 12.02, 7.216], [-6.254, 12.508, 7.216], [-6.497, 9.096, 7.216], [-6.741, 5.685, 7.216], [-3.086, 13.97, 7.216], [-9.178, 14.457, 7.216], [-9.421, 11.046, 7.216], [-9.665, 7.634, 7.216], [-6.01, 15.919, 7.216]]}}, {"contact_thickness": "5 planes", "contact_strains": [0.0063, -0.0257], "area_A2": 167.18, "weight": 0.5, "values": {"electron_barrier_eV": -0.617, "hole_barrier_eV": 3.611, "work_function_of_slab_underside_eV": 3.659, "vacuum_level_change_on_adding_sheet_eV": 0.654, "rigid_work_of_separation_J_per_m2": 0.348, "spacing_between_outer_planes_A": 3.206}, "largest_force_eV_per_A": 0.009, "structure_from_learned_potential": {"cell_A": [[3.898, 11.695, 0.0], [-11.695, 7.797, 0.0], [0.0, 0.0, 34.245]], "symbols": ["Bi", "Br", "Bi", "O", "O", "Br", "Bi", "Br", "Bi", "O", "O", "Br", "Bi", "Br", "Bi", "O", "O", "Br", "Bi", "Br", "Bi", "O", "O", "Br", "Bi", "Br", "Bi", "O", "O", "Br", "Bi", "Br", "Bi", "O", "O", "Br", "Bi", "Br", "Bi", "O", "O", "Br", "Bi", "Br", "Bi", "O", "O", "Br", "Bi", "Br", "Bi", "O", "O", "Br", "Bi", "Br", "Bi", "O", "O", "Br", "Bi", "Br", "Bi", "O", "O", "Br", "Tl", "Tl", "Tl", "Tl", "Tl", "Tl", "Tl", "Tl", "Tl", "Tl", "Tl", "Tl", "Tl", "Tl", "Tl", "Tl", "Tl", "Tl", "Tl", "Tl", "Tl", "Tl", "Tl", "Tl", "Tl", "Tl", "Tl", "Tl", "Tl", "Tl", "Tl", "Tl", "Tl", "Tl", "Tl", "Tl", "Tl", "Tl", "Tl", "Tl", "Tl", "Tl", "Tl", "Tl", "Tl", "Tl", "Tl", "Tl", "Tl", "Tl", "Tl", "Tl", "Tl", "Tl", "Tl", "Tl", "Tl", "Tl", "Tl", "Tl", "Tl", "Tl", "Tl", "Tl", "Tl", "Tl", "Tl", "Tl", "Tl", "Tl", "Tl", "Tl", "Tl", "Tl", "Tl", "Tl", "Tl", "Tl", "Tl", "Tl"], "positions_A": [[-15.315, 24.422, 25.658], [-13.364, 26.368, 27.245], [-13.368, 26.369, 23.162], [-15.314, 26.37, 24.384], [-13.367, 24.419, 24.38], [-15.313, 24.415, 21.465], [-15.315, 28.321, 25.658], [-13.364, 30.268, 27.245], [-13.368, 30.268, 23.164], [-15.314, 30.27, 24.384], [-13.366, 28.319, 24.382], [-15.306, 28.311, 21.48], [-15.315, 32.221, 25.657], [-13.366, 34.167, 27.245], [-13.366, 34.168, 23.165], [-15.315, 34.169, 24.384], [-13.365, 32.218, 24.384], [-15.306, 32.218, 21.494], [-11.42, 20.521, 25.651], [-9.469, 22.47, 27.241], [-9.472, 22.471, 23.159], [-11.419, 22.47, 24.378], [-9.469, 20.523, 24.378], [-11.425, 20.513, 21.457], [-11.419, 24.42, 25.654], [-9.468, 26.369, 27.242], [-9.474, 26.369, 23.157], [-11.418, 26.369, 24.38], [-9.47, 24.42, 24.378], [-11.43, 24.412, 21.463], [-11.417, 28.32, 25.654], [-9.467, 30.266, 27.242], [-9.473, 30.269, 23.152], [-11.417, 30.268, 24.379], [-9.47, 28.319, 24.374], [-11.429, 28.314, 21.459], [-11.417, 32.218, 25.655], [-9.466, 34.164, 27.243], [-9.471, 34.167, 23.159], [-11.416, 34.167, 24.383], [-9.47, 32.216, 24.375], [-11.426, 32.216, 21.458], [-7.519, 16.628, 25.656], [-5.57, 18.574, 27.245], [-5.568, 18.574, 23.164], [-7.518, 18.576, 24.381], [-5.567, 16.626, 24.384], [-7.508, 16.635, 21.496], [-7.52, 20.525, 25.654], [-5.57, 22.473, 27.244], [-5.569, 22.472, 23.162], [-7.52, 22.474, 24.379], [-5.567, 20.525, 24.383], [-7.513, 20.544, 21.484], [-7.521, 24.423, 25.654], [-5.571, 26.372, 27.242], [-5.57, 26.372, 23.162], [-7.521, 26.371, 24.378], [-5.569, 24.424, 24.382], [-7.518, 24.437, 21.471], [-7.522, 28.321, 25.65], [-5.571, 30.269, 27.241], [-5.57, 30.27, 23.16], [-7.521, 30.268, 24.374], [-5.57, 28.322, 24.38], [-7.522, 28.319, 21.46], [1.029, 10.536, 18.372], [0.769, 7.058, 18.391], [0.514, 3.582, 18.338], [0.246, 0.146, 18.279], [-1.905, 12.437, 18.364], [-2.128, 9.061, 18.322], [-2.361, 5.684, 18.325], [-2.614, 2.283, 18.332], [-4.878, 14.354, 18.368], [-5.111, 10.938, 18.363], [-5.347, 7.527, 18.367], [-5.579, 4.129, 18.374], [-7.816, 16.233, 18.259], [-8.056, 12.851, 18.262], [-8.291, 9.468, 18.303], [-8.538, 6.069, 18.346], [-0.406, 8.609, 15.441], [-0.65, 5.198, 15.441], [-0.893, 1.787, 15.441], [2.761, 10.071, 15.441], [-3.33, 10.558, 15.441], [-3.574, 7.147, 15.441], [-3.817, 3.736, 15.441], [-0.162, 12.02, 15.441], [-6.254, 12.508, 15.441], [-6.497, 9.096, 15.441], [-6.741, 5.685, 15.441], [-3.086, 13.97, 15.441], [-9.178, 14.457, 15.441], [-9.421, 11.046, 15.441], [-9.665, 7.634, 15.441], [-6.01, 15.919, 15.441], [0.731, 10.234, 12.644], [0.487, 6.822, 12.644], [0.244, 3.411, 12.644], [0.0, 0.0, 12.644], [-2.193, 12.183, 12.644], [-2.436, 8.772, 12.644], [-2.68, 5.36, 12.644], [-2.924, 1.949, 12.644], [-5.117, 14.132, 12.644], [-5.36, 10.721, 12.644], [-5.604, 7.31, 12.644], [-5.848, 3.898, 12.644], [-8.041, 16.081, 12.644], [-8.284, 12.67, 12.644], [-8.528, 9.259, 12.644], [-8.772, 5.848, 12.644], [-0.406, 8.609, 9.848], [-0.65, 5.198, 9.848], [-0.893, 1.787, 9.848], [2.761, 10.071, 9.848], [-3.33, 10.558, 9.848], [-3.574, 7.147, 9.848], [-3.817, 3.736, 9.848], [-0.162, 12.02, 9.848], [-6.254, 12.508, 9.848], [-6.497, 9.096, 9.848], [-6.741, 5.685, 9.848], [-3.086, 13.97, 9.848], [-9.178, 14.457, 9.848], [-9.421, 11.046, 9.848], [-9.665, 7.634, 9.848], [-6.01, 15.919, 9.848], [0.731, 10.234, 7.0], [0.487, 6.822, 7.0], [0.244, 3.411, 7.0], [0.0, 0.0, 7.0], [-2.193, 12.183, 7.0], [-2.436, 8.772, 7.0], [-2.68, 5.36, 7.0], [-2.924, 1.949, 7.0], [-5.117, 14.132, 7.0], [-5.36, 10.721, 7.0], [-5.604, 7.31, 7.0], [-5.848, 3.898, 7.0], [-8.041, 16.081, 7.0], [-8.284, 12.67, 7.0], [-8.528, 9.259, 7.0], [-8.772, 5.848, 7.0]]}, "structure_after_dft": {"cell_A": [[3.898, 11.695, 0.0], [-11.695, 7.797, 0.0], [0.0, 0.0, 34.245]], "symbols": ["Bi", "Br", "Bi", "O", "O", "Br", "Bi", "Br", "Bi", "O", "O", "Br", "Bi", "Br", "Bi", "O", "O", "Br", "Bi", "Br", "Bi", "O", "O", "Br", "Bi", "Br", "Bi", "O", "O", "Br", "Bi", "Br", "Bi", "O", "O", "Br", "Bi", "Br", "Bi", "O", "O", "Br", "Bi", "Br", "Bi", "O", "O", "Br", "Bi", "Br", "Bi", "O", "O", "Br", "Bi", "Br", "Bi", "O", "O", "Br", "Bi", "Br", "Bi", "O", "O", "Br", "Tl", "Tl", "Tl", "Tl", "Tl", "Tl", "Tl", "Tl", "Tl", "Tl", "Tl", "Tl", "Tl", "Tl", "Tl", "Tl", "Tl", "Tl", "Tl", "Tl", "Tl", "Tl", "Tl", "Tl", "Tl", "Tl", "Tl", "Tl", "Tl", "Tl", "Tl", "Tl", "Tl", "Tl", "Tl", "Tl", "Tl", "Tl", "Tl", "Tl", "Tl", "Tl", "Tl", "Tl", "Tl", "Tl", "Tl", "Tl", "Tl", "Tl", "Tl", "Tl", "Tl", "Tl", "Tl", "Tl", "Tl", "Tl", "Tl", "Tl", "Tl", "Tl", "Tl", "Tl", "Tl", "Tl", "Tl", "Tl", "Tl", "Tl", "Tl", "Tl", "Tl", "Tl", "Tl", "Tl", "Tl", "Tl", "Tl", "Tl"], "positions_A": [[-15.316, 24.421, 25.545], [-13.366, 26.37, 27.122], [-13.368, 26.369, 23.053], [-15.316, 26.37, 24.284], [-13.368, 24.419, 24.282], [-15.313, 24.418, 21.401], [-15.316, 28.321, 25.544], [-13.367, 30.269, 27.123], [-13.366, 30.268, 23.054], [-15.317, 30.27, 24.284], [-13.367, 28.319, 24.283], [-15.306, 28.317, 21.411], [-15.316, 32.22, 25.543], [-13.368, 34.169, 27.122], [-13.364, 34.168, 23.055], [-15.316, 34.169, 24.282], [-13.366, 32.219, 24.283], [-15.305, 32.221, 21.419], [-11.418, 20.522, 25.54], [-9.469, 22.472, 27.119], [-9.47, 22.473, 23.049], [-11.418, 22.47, 24.279], [-9.47, 20.523, 24.278], [-11.427, 20.514, 21.405], [-11.418, 24.42, 25.541], [-9.468, 26.369, 27.12], [-9.471, 26.371, 23.049], [-11.418, 26.369, 24.281], [-9.47, 24.42, 24.278], [-11.429, 24.414, 21.407], [-11.418, 28.318, 25.543], [-9.467, 30.267, 27.121], [-9.471, 30.268, 23.051], [-11.418, 30.268, 24.283], [-9.47, 28.318, 24.279], [-11.428, 28.318, 21.403], [-11.418, 32.217, 25.545], [-9.467, 34.166, 27.122], [-9.471, 34.165, 23.051], [-11.418, 34.167, 24.284], [-9.47, 32.216, 24.281], [-11.424, 32.217, 21.399], [-7.52, 16.626, 25.541], [-5.572, 18.575, 27.122], [-5.567, 18.575, 23.054], [-7.519, 18.575, 24.28], [-5.568, 16.626, 24.283], [-7.51, 16.633, 21.419], [-7.52, 20.523, 25.54], [-5.572, 22.474, 27.12], [-5.569, 22.473, 23.053], [-7.52, 22.473, 24.278], [-5.569, 20.525, 24.281], [-7.515, 20.534, 21.411], [-7.52, 24.422, 25.54], [-5.572, 26.372, 27.12], [-5.57, 26.372, 23.052], [-7.52, 26.371, 24.277], [-5.57, 24.423, 24.28], [-7.52, 24.427, 21.402], [-7.52, 28.32, 25.54], [-5.571, 30.27, 27.119], [-5.571, 30.27, 23.05], [-7.52, 30.268, 24.278], [-5.571, 28.321, 24.279], [-7.524, 28.316, 21.401], [0.788, 10.301, 18.216], [0.54, 6.861, 18.23], [0.295, 3.425, 18.208], [0.044, 0.007, 18.17], [-2.137, 12.225, 18.204], [-2.365, 8.82, 18.18], [-2.607, 5.417, 18.176], [-2.857, 2.017, 18.187], [-5.079, 14.155, 18.241], [-5.311, 10.745, 18.257], [-5.55, 7.339, 18.251], [-5.794, 3.933, 18.233], [-8.011, 16.093, 18.144], [-8.248, 12.683, 18.144], [-8.483, 9.275, 18.168], [-8.729, 5.866, 18.207], [-0.406, 8.609, 15.413], [-0.65, 5.198, 15.413], [-0.893, 1.787, 15.413], [2.761, 10.071, 15.413], [-3.33, 10.558, 15.413], [-3.574, 7.147, 15.413], [-3.817, 3.736, 15.413], [-0.162, 12.02, 15.413], [-6.254, 12.508, 15.413], [-6.497, 9.096, 15.413], [-6.741, 5.685, 15.413], [-3.086, 13.97, 15.413], [-9.178, 14.457, 15.413], [-9.421, 11.046, 15.413], [-9.665, 7.634, 15.413], [-6.01, 15.919, 15.413], [0.731, 10.234, 12.727], [0.487, 6.822, 12.727], [0.244, 3.411, 12.727], [0.0, 0.0, 12.727], [-2.193, 12.183, 12.727], [-2.436, 8.772, 12.727], [-2.68, 5.36, 12.727], [-2.924, 1.949, 12.727], [-5.117, 14.132, 12.727], [-5.36, 10.721, 12.727], [-5.604, 7.31, 12.727], [-5.848, 3.898, 12.727], [-8.041, 16.081, 12.727], [-8.284, 12.67, 12.727], [-8.528, 9.259, 12.727], [-8.772, 5.848, 12.727], [-0.406, 8.609, 10.052], [-0.65, 5.198, 10.052], [-0.893, 1.787, 10.052], [2.761, 10.071, 10.052], [-3.33, 10.558, 10.052], [-3.574, 7.147, 10.052], [-3.817, 3.736, 10.052], [-0.162, 12.02, 10.052], [-6.254, 12.508, 10.052], [-6.497, 9.096, 10.052], [-6.741, 5.685, 10.052], [-3.086, 13.97, 10.052], [-9.178, 14.457, 10.052], [-9.421, 11.046, 10.052], [-9.665, 7.634, 10.052], [-6.01, 15.919, 10.052], [0.731, 10.234, 7.296], [0.487, 6.822, 7.296], [0.244, 3.411, 7.296], [0.0, 0.0, 7.296], [-2.193, 12.183, 7.296], [-2.436, 8.772, 7.296], [-2.68, 5.36, 7.296], [-2.924, 1.949, 7.296], [-5.117, 14.132, 7.296], [-5.36, 10.721, 7.296], [-5.604, 7.31, 7.296], [-5.848, 3.898, 7.296], [-8.041, 16.081, 7.296], [-8.284, 12.67, 7.296], [-8.528, 9.259, 7.296], [-8.772, 5.848, 7.296]]}}], "notes_on_the_results": {"notes": ["in the slab's own method the sheet's conduction edge lies at −0.45 eV from the Fermi level, so with 0.1 eV of smearing electrons enter that band and hold the Fermi level there; the electron barrier uses HSE06's edge with its spin–orbit shift, which lies at −0.18 eV from that one", "a negative electron barrier means that there is none, and its size is overstated, by up to 0.18 eV, since in the slab's own method, which has no spin–orbit coupling, that band begins to fill so much later"]}, "run_times": ["starting structure from the learned potential PET-MAD, 2 runs (130 to 146 atoms): 33 to 36 s each on 16 vCPUs (AMD EPYC, Intel Xeon).", "r²SCAN+rVV10 relaxation in our DFT code, 2 runs (130 to 146 atoms): 376 to 973 s each on 60 vCPUs (AMD EPYC).", "r²SCAN+rVV10 single point in our DFT code, 2 runs (130 to 146 atoms): 279 to 391 s each on 60 vCPUs (AMD EPYC, Intel Xeon).", "r²SCAN+rVV10 single points on the whole and its two parts in our DFT code, 2 runs (130 to 146 atoms): 200 to 417 s each on 60 vCPUs (AMD EPYC).", "single point in r²SCAN+rVV10, in our DFT code, 2 runs (64 to 80 atoms): 97 to 221 s each on 16 vCPUs (AMD EPYC, Intel Xeon).", "HSE06 run on the free sheet of BiOBr for its spin–orbit shifts, without the coupling, started from r²SCAN, in our DFT code (6 atoms): 557 s on 16 vCPUs (Intel Xeon).", "HSE06 run on the free sheet of BiOBr for its spin–orbit shifts, with the coupling, started from r²SCAN, in our DFT code (6 atoms): 3,389 s on 16 vCPUs (Intel Xeon)."]}